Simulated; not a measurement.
{"title": "On bare monoclinic ZrO₂(-111), Htfac hands one tfac to one Zr atom, while the rest of it bonds to an O atom", "sort": "barrier of a ligand's transfer to an oxide", "process": "A model of a step in thermal atomic layer etching. Materials and reagents are varied systematically, so this pair needn't be a known or workable etch.", "equation": "O* + Htfac → O–H* + tfac*", "notation": "A star marks what is bound to the surface. Each gas is the one written molecule, though some would condense or form dimers, as those of Al and Ga do strongly. tfac is trifluoroacetylacetonate.", "surface": "bare monoclinic ZrO₂(-111). The reacting atom is one of the top Zr atoms, chosen for its low coordination. It starts with 6 O as neighbours. Only paths that hand the ligand to that atom were searched.", "series": [{"series": "On oxides, Htfac hands one tfac to a metal atom, while the rest of it bonds to an O atom", "what_changes": "the surface", "here": "bare monoclinic ZrO₂(-111)"}, {"series": "On bare monoclinic ZrO₂(-111), HL hands one L to one Zr atom, while the rest of it bonds to an O atom", "what_changes": "the ligand L", "here": "tfac"}], "method": {"slab": "The slab was cut from the bulk crystal, with 3 trilayers, of which the lowest is held. Its back is bare and relaxed. For this record DFT relaxed all but the 36 held atoms of the slab's 108 (Zr₃₆O₇₂), in a periodic cell of 11.97 by 12.18 Å at 114° (1.33 nm²) that is 27.5 Å high.", "dft": "Plane-wave PAW DFT, with a cutoff of 570 eV (around which the plane waves fade out), the Γ point alone, Gaussian smearing of 0.02 eV and a dipole correction. Each gas is one molecule in a box, at the same cutoff. Structures were converged on r²SCAN+rVV10's own forces, to 0.03 eV/Å unless a doubt says otherwise, by our optimiser, in which a learned potential only chooses the next point. Each energy is then a single point with a search for lower electronic states, magnetic ones included. The values in HSE06-D3(BJ), rev-vdW-DF2, RPBE and ωB97M-V are such single points on r²SCAN+rVV10's structures, and not those methods' own minima or saddles. RPBE has no dispersion term, so can put a state that dispersion binds, as it does a large adsorbed molecule, far too high.", "search": "Paths were searched with the potential PET-MAD (PET-MAD-S 1.6, learned from r²SCAN without spin), with D3(BJ) added. From 16 choices of reacting atoms it relaxed 224 poses with the bonds half made, tried to climb from 32 of them to saddles, and drove the bonds from 20 other starts, and found 21 paths, repeats included. The choices were of these sorts: H goes to a bridging O of the same Zr atom; H goes to a bridging O that isn't bonded to that Zr atom. One of the lowest paths was then tried in DFT. A lower path, or another reaction altogether, may exist. Any barrier between the gas and the path's start wasn't searched for in DFT."}, "known_errors": ["This sort of step hasn't been checked against measurements on surfaces.", "A search with twice the effort and another seed led DFT to a highest saddle or a product over 0.1 eV lower in 8 of 28 repeated cases (by up to 1.19 eV), and to another sort of outcome in 3. On bare oxides alone, it found a lower one in 4 of 7. A finer k-mesh changed 14 cases' energies by 0.003 eV on average (0.4% of their mean size), and by at most 0.01.", "Molecules and crystals passed our check of the changes between like cases, against measured or tabulated enthalpies, which include the vibrations that these energies lack. r²SCAN+rVV10's mean errors, with their shares of the enthalpies' mean size, were 0.17 eV (5%) for 19 sublimations of halides, 0.10 eV (9%) for 13 gaseous dimers and adducts, 0.31 eV (33%) for 9 gas reactions that each exchange two to four F for Cl (half of it from InF₃ alone) and 0.33 eV (35%) for 4 reactions that form gaseous acetylacetonates. In the first two groups its values mostly lie above the enthalpies. On r²SCAN+rVV10's structures the four shares were 4, 8, 50 and 52% in HSE06-D3(BJ); 11, 10, 39 and 46% in rev-vdW-DF2; 43, 42, 41 and 53% in RPBE; 4, 5, 35 and 24% in ωB97M-V.", "Energies are electronic ones, extrapolated to no smearing, with no zero-point, thermal or entropy terms and no spin–orbit coupling. They hold for this slab and coverage, and the slab's size wasn't varied for this case."], "reacting_bonds": {"site_and_mechanism": "H goes to a bridging O of the same Zr atom", "bonds_to_form": ["O110–Zr99", "H109–O106"], "bonds_to_break": ["H109–O119"], "bonds_free_to_break_or_stay": ["O106–Zr99"]}, "outcome": "No barrier was found along this path. DFT followed it downhill to the reacted state. It starts 0.38 eV below the reactants apart, with the gas's nearest atom 2.5 Å from one of the surface's. The gas can also stay whole, as the adsorbed complex, and the barrier from that is unknown.", "values": [{"quantity": "barrier from the path's start to its end", "definition": "No saddle was found, in r²SCAN+rVV10. The other methods didn't test that.", "eV": {"r²SCAN+rVV10": 0.0}}, {"quantity": "adsorption energy", "definition": "The energy of the adsorbed complex less that of the reactants apart. It's negative where the gas binds, before it reacts. Only places near the reacting sites were searched.", "eV": {"r²SCAN+rVV10": -1.42, "HSE06-D3(BJ)": -1.37, "rev-vdW-DF2": -1.11, "RPBE": 0.28, "ωB97M-V": -1.54}, "agreement": "The slab's 4 methods with dispersion agree on the sign, and span 0.43 eV, or 30% of r²SCAN+rVV10's value. RPBE, without dispersion, has the opposite sign to r²SCAN+rVV10."}, {"quantity": "reaction energy", "definition": "The energy of the path's end less that of the reactants apart. It's negative where the step releases energy. The product is the minimum in which this path ends, and may not be the lowest.", "eV": {"r²SCAN+rVV10": -2.46, "HSE06-D3(BJ)": -2.46, "rev-vdW-DF2": -1.99, "RPBE": -0.34, "ωB97M-V": -2.69}, "agreement": "The slab's 4 methods with dispersion agree on the sign, and span 0.70 eV, or 28% of r²SCAN+rVV10's value. RPBE, without dispersion, has the same sign as r²SCAN+rVV10."}, {"quantity": "reaction energy once the surface has settled", "definition": "The same equation's energy, with the surface after in the lowest form that a separate search found for the ligand on that atom. It was relaxed by DFT, at a cutoff of 570 eV throughout, and no path to it was calculated. This record's doubts don't cover that form. The surface's own O may have changed sites or bonds in it.", "eV": {"r²SCAN+rVV10": -2.8, "rev-vdW-DF2": -2.34, "RPBE": -0.86, "HSE06-D3(BJ)": -2.75, "ωB97M-V": -2.99}, "agreement": "The slab's 4 methods with dispersion agree on the sign, and span 0.65 eV, or 23% of r²SCAN+rVV10's value. RPBE, without dispersion, has the same sign as r²SCAN+rVV10."}], "states": {"about": "All of these are r²SCAN+rVV10's, unless a key names another method. An atom's number is its place in the cell, and a bonded neighbour is any atom within about 1.3 times the sum of the covalent radii, which at a saddle can be a mere contact. Energies count from the surface before the step, with any arriving gas far away. Stiff vibrations are the harmonic ones above 1300 cm⁻¹, of the atoms around the reacting bonds alone. A slab's gap and edges are those of the whole thin slab at its k-points, surface states and underside included, so they aren't the material's own. Where a molecule has no bound empty level, its LUMO is a state of its box. The dipole is the whole cell's, and is positive where its positive end is on top.", "in_order": [{"state": "the surface before the step", "is": "a minimum", "lengths_Å": {"O106–Zr99": 1.98}, "bonded_neighbours_Å": {"Zr99": "O106 1.98, O75 2.00, O96 2.13, O78 2.26, O105 2.27, O102 2.28", "O106": "Zr82 1.98, Zr99 1.98"}, "bader_charges_e": {"Zr99": 2.65, "O106": -1.21}, "gap_eV": {"r²SCAN+rVV10": 4.17, "HSE06-D3(BJ)": 5.26}, "band_edges_from_the_vacuum_eV": {"r²SCAN+rVV10": {"highest_filled": -6.88, "lowest_empty": -2.71}, "HSE06-D3(BJ)": {"highest_filled": -7.57, "lowest_empty": -2.31}}, "dipole_e_Å": 0.0}, {"state": "the arriving gas", "is": "a molecule of C₅H₅O₂F₃", "lengths_Å": {"H109–O119": 1.02}, "stiff_vibrations_per_cm": [1361, 1567, 1639, 2763], "bonded_neighbours_Å": {"H109": "O119 1.02", "O110": "C111 1.24", "O119": "H109 1.02, C117 1.31"}, "bader_charges_e": {"H109": 0.65, "O110": -1.16, "O119": -1.19}, "homo_lumo_gap_eV": {"r²SCAN+rVV10": 3.8, "HSE06-D3(BJ)": 4.66}}, {"state": "the adsorbed complex", "is": "a minimum off the path, the lowest that was found with the gas whole, which may lie at another site", "energy_eV": -1.42, "lengths_Å": {"H109–O119": 1.0, "O110–Zr90": 2.42, "O119–Zr92": 2.5}, "stiff_vibrations_per_cm": [1301, 1481, 1589, 3083], "bonded_neighbours_Å": {"Zr90": "O95 2.09, O76 2.11, O81 2.12, O100 2.15, O85 2.15, O69 2.18, O110 2.42", "Zr92": "O71 2.03, O104 2.10, O85 2.12, O95 2.16, O80 2.21, O102 2.28, O119 2.50", "H109": "O119 1.00", "O110": "C111 1.25, Zr90 2.42", "O119": "H109 1.00, C117 1.33, Zr92 2.50"}, "bader_charges_e": {"Zr90": 2.68, "Zr92": 2.66, "H109": 0.65, "O110": -1.23, "O119": -1.22, "sum over the atoms from the gas": -0.01}, "gap_eV": {"r²SCAN+rVV10": 2.41, "HSE06-D3(BJ)": 3.44}, "dipole_e_Å": 0.6, "other_bonds_since_the_reactants": "Zr90–O110 and Zr92–O119 formed"}, {"state": "the path's start", "is": "no minimum, but the point from which DFT's free relaxation began, as the potential's search placed it", "energy_eV": -0.38, "lengths_Å": {"O110–Zr99": 3.61, "H109–O106": 2.48, "H109–O119": 1.0, "O106–Zr99": 1.98}}, {"state": "the path's end", "is": "a minimum", "energy_eV": -2.46, "lengths_Å": {"O110–Zr99": 2.26, "H109–O106": 0.96, "H109–O119": 2.75, "O106–Zr99": 2.18}, "stiff_vibrations_per_cm": [1461, 1598, 3836], "bonded_neighbours_Å": {"Zr99": "O96 2.04, O75 2.08, O106 2.18, O78 2.19, O105 2.24, O110 2.26, O102 2.31", "O106": "H109 0.96, Zr82 2.10, Zr99 2.18", "H109": "O106 0.96", "O110": "C111 1.25, Zr99 2.26", "O119": "C117 1.27, Zr88 2.21"}, "bader_charges_e": {"Zr99": 2.71, "O106": -1.28, "H109": 0.61, "O110": -1.25, "O119": -1.27, "sum over the atoms from the gas": -0.15}, "gap_eV": {"r²SCAN+rVV10": 3.4, "HSE06-D3(BJ)": 4.47}, "dipole_e_Å": 0.17, "other_bonds_since_the_reactants": "Zr88–O119 formed"}]}, "structures": {"about": "Positions in Å of the reacting groups and the atoms that hold them, with the vacuum along +z. The minima and saddles are r²SCAN+rVV10's. The slab is periodic in its plane, so two bonded atoms may be printed a cell apart.", "the path's start": "O75 -0.27 2.79 12.34; O78 -3.07 3.64 12.67; Zr82 1.43 1.84 13.39; Zr88 2.03 5.77 13.38; O96 0.11 5.23 13.91; Zr99 -1.19 3.54 13.95; O102 -2.42 1.65 14.28; O105 -2.34 5.45 14.37; O106 0.35 2.66 14.83; H109 0.53 3.12 17.26; O110 -1.07 3.64 17.56; C111 -0.85 4.48 18.43; C112 -2.04 5.36 18.88; F113 -2.09 6.46 18.11; F114 -3.19 4.72 18.76; F115 -1.91 5.77 20.16; C116 0.41 4.74 19.02; C117 1.53 4.06 18.57; C118 2.88 4.25 19.14; O119 1.47 3.18 17.60; H120 0.52 5.46 19.81; H121 3.23 3.31 19.58; H122 3.59 4.50 18.35; H123 2.88 5.02 19.90", "the path's end": "O75 -0.28 2.62 12.39; O78 -3.03 3.62 12.68; Zr82 1.53 1.75 13.24; Zr88 2.02 5.73 13.51; O96 0.00 5.17 13.57; Zr99 -1.25 3.59 13.95; O102 -2.41 1.63 14.30; O105 -2.39 5.49 14.29; O106 0.50 2.63 14.84; H109 0.81 3.08 15.63; O110 -1.02 4.18 16.12; C111 -1.26 5.34 16.55; C112 -2.65 5.51 17.23; F113 -3.17 6.72 17.03; F114 -3.52 4.59 16.80; F115 -2.50 5.34 18.56; C116 -0.43 6.46 16.60; C117 0.96 6.55 16.33; C118 1.68 7.73 16.90; O119 1.64 5.70 15.68; H120 -0.85 7.32 17.12; H121 1.86 7.55 17.96; H122 2.64 7.87 16.40; H123 1.09 8.64 16.80"}, "run_times": ["search for a molecule's low forms with the learned potential OrbMol-v2 (15 atoms): 101 s on 8 vCPUs (AMD EPYC).", "search for the step's paths with the learned potential PET-MAD and D3(BJ) (123 atoms): 5,642 s on 16 vCPUs (AMD EPYC).", "r²SCAN+rVV10 relaxation, with the learned potential PET-MAD choosing the steps, 7 runs (108 to 123 atoms): 32 to 241 s each on 16 vCPUs (AMD EPYC, Intel Xeon).", "r²SCAN+rVV10 single point, with a search for lower electronic states, 9 runs (108 to 123 atoms): 66 to 369 s each on 16 vCPUs (AMD EPYC, AMD EPYC 9755, Intel Xeon, Intel Xeon 6975P-C).", "r²SCAN+rVV10 relaxation of a molecule in the DFT code, with the learned potential PET-MAD choosing the steps (15 atoms): 207 s on 8 vCPUs (Intel Xeon).", "r²SCAN+rVV10 single point of a molecule in the DFT code, with a search for lower electronic states (15 atoms): 65 s on 8 vCPUs (AMD EPYC).", "r²SCAN+rVV10 search for saddles and their ends in the DFT code, with the learned potential PET-MAD choosing the steps (123 atoms): 434 s on 16 vCPUs (Intel Xeon).", "rev-vdW-DF2 single point of a molecule in the DFT code, with a search for lower electronic states (15 atoms): 43 s on 8 vCPUs (Intel Xeon).", "RPBE single point of a molecule in the DFT code, with a search for lower electronic states (15 atoms): 17 s on 8 vCPUs (AMD EPYC).", "HSE06-D3(BJ) single point of a molecule in the DFT code, with a search for lower electronic states, 2 runs (15 atoms): 9 to 19 s each on one H200.", "ωB97M-V single point of a molecule in the DFT code, with a search for lower electronic states, 2 runs (15 atoms): 18 to 22 s each on one H200.", "rev-vdW-DF2 single point, with a search for lower electronic states, 2 runs (108 to 123 atoms): 32 to 81 s each on 16 vCPUs (AMD EPYC, Intel Xeon).", "RPBE single point, with a search for lower electronic states, 2 runs (108 to 123 atoms): 24 to 133 s each on 16 vCPUs (AMD EPYC, Intel Xeon).", "HSE06-D3(BJ) single point, with a search for lower electronic states (108 atoms): 20 s on one H200.", "ωB97M-V single point, with a search for lower electronic states (108 atoms): 36 s on one H200.", "rev-vdW-DF2 single points on 2 structures in the DFT code, with a search for lower electronic states (123 atoms): 229 s on 16 vCPUs (AMD EPYC 9755).", "RPBE single points on 2 structures in the DFT code, with a search for lower electronic states (123 atoms): 192 s on 16 vCPUs (AMD EPYC 9755).", "HSE06-D3(BJ) single points on 2 structures in the DFT code, with a search for lower electronic states (123 atoms): 38 s on one H100.", "ωB97M-V single points on 2 structures in the DFT code, with a search for lower electronic states (123 atoms): 96 s on one H100.", "r²SCAN+rVV10 force constants by finite differences in the DFT code, 3 runs (108 to 123 atoms): 309 to 1,675 s each on 16 vCPUs (AMD EPYC, Intel Xeon 6975P-C, Intel Xeon Platinum 8488C).", "r²SCAN+rVV10 force constants by finite differences in the DFT code (15 atoms): 349 s on 8 vCPUs (Intel Xeon).", "search for low forms with the learned potential PET-MAD and D3(BJ), 3 runs (111 to 123 atoms): 1,821 to 2,710 s each on 16 vCPUs (AMD EPYC, Intel Xeon).", "search for low forms with the learned potential PET-MAD and D3(BJ), 2 runs (108 to 111 atoms): 1,792 to 2,085 s each on 32 vCPUs (AMD EPYC, Intel Xeon).", "HSE06-D3(BJ) single point, with a search for lower electronic states (123 atoms): 929 s on 16 vCPUs (Intel Xeon).", "ωB97M-V single point, with a search for lower electronic states (123 atoms): 3,218 s on 16 vCPUs (Intel Xeon).", "r²SCAN+rVV10 relaxation of a molecule in the DFT code, with the learned potential OrbMol-v2 choosing the steps (15 atoms): 47 s on 16 vCPUs (AMD EPYC).", "r²SCAN+rVV10 single point of a molecule in the DFT code, with a search for lower electronic states (15 atoms): 43 s on 16 vCPUs (AMD EPYC).", "rev-vdW-DF2 single point of a molecule in the DFT code, with a search for lower electronic states (15 atoms): 20 s on 16 vCPUs (AMD EPYC).", "RPBE single point of a molecule in the DFT code, with a search for lower electronic states (15 atoms): 10 s on 16 vCPUs (AMD EPYC)."]}